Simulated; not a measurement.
{"material": "amorphous TiO₂ on 4H-SiC", "family": "amorphous insulators on GaN and silicon carbide", "design": {"channel": "4H-SiC", "host": "Ti", "guest": null, "share": 0.3, "nitrogen": 0}, "what": "one periodic stack of amorphous TiO₂ and 4H-SiC(0001), with two interfaces", "formula": "Ti32C120H24O76Si120", "method": "Quenched from the melt with the learned potential PET-MAD, and partly relaxed in r²SCAN with the channel's inner planes held. The barriers use this stack's line-up, HSE06 edges for the channel, and dielectric-dependent PBE0 edges for the vibrating glass. The channel is two mirrored halves, whose backs are capped with hydrogen and face each other across a gap.", "check_against_measurements": {"summary": "Barriers for holes were compared with 18 photoemission values from three groups, mostly of simple oxides on GaN. A change of insulator within one group's values was 0.63 eV off, against 1.03 eV for predicting no change, but among the metal oxides alone it was hardly better than predicting no change. Barriers for electrons failed the same check (1.6 eV off, no better than no change), and oxynitrides, the interface's own dipole and the other properties are unchecked.", "properties": {"barrier for holes": {"bar": "missed, with an error in a change of 0.63 eV, where 0.5 was allowed and predicting no change gives 1.03", "least_change_taken_as_resolved": "0.65 eV"}}, "failed": {"barrier for electrons": "an error in a change of 1.63 eV, against a bar of 0.50 and 1.60 for predicting no change"}}, "caveats": ["The hybrid's gaps of these glasses can miss those of real films by about 2 eV either way. Silica's is 9.9 eV against a measured 8.9 (Afanas'ev and Stesmans, 2000), and MgO's barriers on GaN are 2.3 eV for holes and 0.1 for electrons, against a measured 1.2 and 2.8 (Supardan and colleagues, 2019)."], "caution": "Some of these results are doubtful; see the notes after them.", "quench_ps": 13.8, "barriers_ev": {"electrons": -0.264, "holes": 1.788}, "r2scan_gap_at_one_k_point_ev": 1.91, "largest_force_left_ev_angstrom": 0.383, "structure_from_learned_potential": {"lattice_angstrom": [[9.228, 5.328, 0.0], [-9.228, 5.328, 0.0], [0.0, 0.0, 44.961]], "sites_fractional": [["Si", 0.0003, 0.5002, 0.6084], ["Si", 0.1686, 0.8337, 0.6096], ["Si", 0.0046, 0.0099, 0.6122], ["Si", 0.1723, 0.3357, 0.6093], ["Si", 0.3327, 0.6663, 0.6087], ["Si", 0.3373, 0.1681, 0.6107], ["Si", 0.5003, 0.5031, 0.6091], ["Si", 0.6671, 0.8318, 0.6099], ["Si", 0.5016, 0.0045, 0.6104], ["Si", 0.6707, 0.3325, 0.6086], ["Si", 0.8295, 0.6661, 0.6106], ["Si", 0.8289, 0.162, 0.6072], ["C", 0.1662, 0.6663, 0.5949], ["C", 0.3333, 0.0003, 0.5957], ["C", 0.1711, 0.1692, 0.5959], ["C", 0.3345, 0.5017, 0.5946], ["C", 0.5008, 0.8352, 0.5968], ["C", 0.5028, 0.3358, 0.5962], ["C", 0.6665, 0.667, 0.5949], ["C", 0.8343, 0.9978, 0.5957], ["C", 0.6656, 0.1658, 0.5936], ["C", 0.8354, 0.5026, 0.5956], ["C", 1.0, 0.8364, 0.5982], ["C", 0.0013, 0.3328, 0.596], ["Si", 0.1665, 0.6666, 0.5532], ["Si", 0.3333, 0.0002, 0.5539], ["Si", 0.1675, 0.1668, 0.5539], ["Si", 0.3336, 0.5001, 0.5532], ["Si", 0.5003, 0.834, 0.5541], ["Si", 0.5002, 0.3336, 0.5539], ["Si", 0.6666, 0.6667, 0.5534], ["Si", 0.8335, 0.999, 0.5537], ["Si", 0.6659, 0.1661, 0.5528], ["Si", 0.8336, 0.5007, 0.5535], ["Si", 0.9998, 0.8344, 0.5547], ["Si", 0.0005, 0.3334, 0.5535], ["C", 0.1667, 0.5, 0.5396], ["C", 0.3333, 0.8333, 0.5396], ["C", 0.1667, 1.0, 0.5396], ["C", 0.3333, 0.3333, 0.5396], ["C", 0.5, 0.6667, 0.5396], ["C", 0.5, 0.1667, 0.5396], ["C", 0.6667, 0.5, 0.5396], ["C", 0.8333, 0.8333, 0.5396], ["C", 0.6667, 1.0, 0.5396], ["C", 0.8333, 0.3333, 0.5396], ["C", 0.0, 0.6667, 0.5396], ["C", 0.0, 0.1667, 0.5396], ["Si", 0.1667, 0.5, 0.4975], ["Si", 0.3333, 0.8333, 0.4975], ["Si", 0.1667, 1.0, 0.4975], ["Si", 0.3333, 0.3333, 0.4975], ["Si", 0.5, 0.6667, 0.4975], ["Si", 0.5, 0.1667, 0.4975], ["Si", 0.6667, 0.5, 0.4975], ["Si", 0.8333, 0.8333, 0.4975], ["Si", 0.6667, 1.0, 0.4975], ["Si", 0.8333, 0.3333, 0.4975], ["Si", 0.0, 0.6667, 0.4975], ["Si", 0.0, 0.1667, 0.4975], ["C", 0.1667, 0.6667, 0.4835], ["C", 0.3333, 0.0, 0.4835], ["C", 0.1667, 0.1667, 0.4835], ["C", 0.3333, 0.5, 0.4835], ["C", 0.5, 0.8333, 0.4835], ["C", 0.5, 0.3333, 0.4835], ["C", 0.6667, 0.6667, 0.4835], ["C", 0.8333, 0.0, 0.4835], ["C", 0.6667, 0.1667, 0.4835], ["C", 0.8333, 0.5, 0.4835], ["C", 0.0, 0.8333, 0.4835], ["C", 0.0, 0.3333, 0.4835], ["Si", 0.1667, 0.6667, 0.4415], ["Si", 0.3333, 0.0, 0.4415], ["Si", 0.1667, 0.1667, 0.4415], ["Si", 0.3333, 0.5, 0.4415], ["Si", 0.5, 0.8333, 0.4415], ["Si", 0.5, 0.3333, 0.4415], ["Si", 0.6667, 0.6667, 0.4415], ["Si", 0.8333, 0.0, 0.4415], ["Si", 0.6667, 0.1667, 0.4415], ["Si", 0.8333, 0.5, 0.4415], ["Si", 0.0, 0.8333, 0.4415], ["Si", 0.0, 0.3333, 0.4415], ["C", 1.0, 0.5, 0.4276], ["C", 0.1667, 0.8333, 0.4276], ["C", 0.0, 0.0, 0.4276], ["C", 0.1667, 0.3333, 0.4276], ["C", 0.3333, 0.6667, 0.4276], ["C", 0.3333, 0.1667, 0.4276], ["C", 0.5, 0.5, 0.4276], ["C", 0.6667, 0.8333, 0.4276], ["C", 0.5, 1.0, 0.4276], ["C", 0.6667, 0.3333, 0.4276], ["C", 0.8333, 0.6667, 0.4276], ["C", 0.8333, 0.1667, 0.4276], ["Si", 1.0, 0.5, 0.3855], ["Si", 0.1667, 0.8333, 0.3855], ["Si", 0.0, 0.0, 0.3855], ["Si", 0.1667, 0.3333, 0.3855], ["Si", 0.3333, 0.6667, 0.3855], ["Si", 0.3333, 0.1667, 0.3855], ["Si", 0.5, 0.5, 0.3855], ["Si", 0.6667, 0.8333, 0.3855], ["Si", 0.5, 1.0, 0.3855], ["Si", 0.6667, 0.3333, 0.3855], ["Si", 0.8333, 0.6667, 0.3855], ["Si", 0.8333, 0.1667, 0.3855], ["C", 0.1667, 0.6667, 0.3715], ["C", 0.3333, 0.0, 0.3715], ["C", 0.1667, 0.1667, 0.3715], ["C", 0.3333, 0.5, 0.3715], ["C", 0.5, 0.8333, 0.3715], ["C", 0.5, 0.3333, 0.3715], ["C", 0.6667, 0.6667, 0.3715], ["C", 0.8333, 0.0, 0.3715], ["C", 0.6667, 0.1667, 0.3715], ["C", 0.8333, 0.5, 0.3715], ["C", 0.0, 0.8333, 0.3715], ["C", 0.0, 0.3333, 0.3715], ["H", 0.1667, 0.6667, 0.3477], ["H", 0.3333, 0.0, 0.3477], ["H", 0.1667, 0.1667, 0.3477], ["H", 0.3333, 0.5, 0.3477], ["H", 0.5, 0.8333, 0.3477], ["H", 0.5, 0.3333, 0.3477], ["H", 0.6667, 0.6667, 0.3477], ["H", 0.8333, 0.0, 0.3477], ["H", 0.6667, 0.1667, 0.3477], ["H", 0.8333, 0.5, 0.3477], ["H", 0.0, 0.8333, 0.3477], ["H", 0.0, 0.3333, 0.3477], ["Si", 0.9997, 0.4987, 0.9998], ["Si", 0.1644, 0.8369, 0.9987], ["Si", 0.9993, 0.0005, 0.9998], ["Si", 0.1599, 0.3307, 0.0008], ["Si", 0.331, 0.6667, 1.0], ["Si", 0.3316, 0.1692, 0.0011], ["Si", 0.4965, 0.4984, 0.0006], ["Si", 0.6633, 0.8344, 0.0004], ["Si", 0.4941, 0.9992, 0.9992], ["Si", 0.6619, 0.3363, 0.9993], ["Si", 0.8368, 0.6698, 0.9993], ["Si", 0.8297, 0.1688, 0.0002], ["C", 0.1651, 0.6691, 0.0129], ["C", 0.331, 0.0009, 0.0137], ["C", 0.1643, 0.1668, 0.0145], ["C", 0.329, 0.4995, 0.0136], ["C", 0.4969, 0.8345, 0.0142], ["C", 0.4975, 0.3339, 0.0152], ["C", 0.6665, 0.6678, 0.013], ["C", 0.8316, 0.0011, 0.0132], ["C", 0.6614, 0.1668, 0.0128], ["C", 0.8323, 0.5004, 0.013], ["C", 0.9998, 0.8354, 0.0143], ["C", 0.9962, 0.3325, 0.0151], ["Si", 0.1664, 0.6673, 0.0555], ["Si", 0.333, 0.9999, 0.0558], ["Si", 0.1662, 0.1666, 0.0562], ["Si", 0.3324, 0.4999, 0.0559], ["Si", 0.4993, 0.8337, 0.056], ["Si", 0.4997, 0.3333, 0.0564], ["Si", 0.667, 0.6669, 0.0556], ["Si", 0.8333, 0.0003, 0.0557], ["Si", 0.6654, 0.1666, 0.0555], ["Si", 0.8331, 0.5, 0.0555], ["Si", 0.0002, 0.8337, 0.0559], ["Si", 0.9993, 0.3331, 0.0563], ["C", 0.1667, 0.5, 0.0699], ["C", 0.3333, 0.8333, 0.0699], ["C", 0.1667, 1.0, 0.0699], ["C", 0.3333, 0.3333, 0.0699], ["C", 0.5, 0.6667, 0.0699], ["C", 0.5, 0.1667, 0.0699], ["C", 0.6667, 0.5, 0.0699], ["C", 0.8333, 0.8333, 0.0699], ["C", 0.6667, 1.0, 0.0699], ["C", 0.8333, 0.3333, 0.0699], ["C", 0.0, 0.6667, 0.0699], ["C", 0.0, 0.1667, 0.0699], ["Si", 0.1667, 0.5, 0.112], ["Si", 0.3333, 0.8333, 0.112], ["Si", 0.1667, 1.0, 0.112], ["Si", 0.3333, 0.3333, 0.112], ["Si", 0.5, 0.6667, 0.112], ["Si", 0.5, 0.1667, 0.112], ["Si", 0.6667, 0.5, 0.112], ["Si", 0.8333, 0.8333, 0.112], ["Si", 0.6667, 1.0, 0.112], ["Si", 0.8333, 0.3333, 0.112], ["Si", 0.0, 0.6667, 0.112], ["Si", 0.0, 0.1667, 0.112], ["C", 0.1667, 0.6667, 0.126], ["C", 0.3333, 0.0, 0.126], ["C", 0.1667, 0.1667, 0.126], ["C", 0.3333, 0.5, 0.126], ["C", 0.5, 0.8333, 0.126], ["C", 0.5, 0.3333, 0.126], ["C", 0.6667, 0.6667, 0.126], ["C", 0.8333, 0.0, 0.126], ["C", 0.6667, 0.1667, 0.126], ["C", 0.8333, 0.5, 0.126], ["C", 0.0, 0.8333, 0.126], ["C", 0.0, 0.3333, 0.126], ["Si", 0.1667, 0.6667, 0.168], ["Si", 0.3333, 0.0, 0.168], ["Si", 0.1667, 0.1667, 0.168], ["Si", 0.3333, 0.5, 0.168], ["Si", 0.5, 0.8333, 0.168], ["Si", 0.5, 0.3333, 0.168], ["Si", 0.6667, 0.6667, 0.168], ["Si", 0.8333, 0.0, 0.168], ["Si", 0.6667, 0.1667, 0.168], ["Si", 0.8333, 0.5, 0.168], ["Si", 0.0, 0.8333, 0.168], ["Si", 0.0, 0.3333, 0.168], ["C", 1.0, 0.5, 0.1819], ["C", 0.1667, 0.8333, 0.1819], ["C", 0.0, 0.0, 0.1819], ["C", 0.1667, 0.3333, 0.1819], ["C", 0.3333, 0.6667, 0.1819], ["C", 0.3333, 0.1667, 0.1819], ["C", 0.5, 0.5, 0.1819], ["C", 0.6667, 0.8333, 0.1819], ["C", 0.5, 1.0, 0.1819], ["C", 0.6667, 0.3333, 0.1819], ["C", 0.8333, 0.6667, 0.1819], ["C", 0.8333, 0.1667, 0.1819], ["Si", 1.0, 0.5, 0.224], ["Si", 0.1667, 0.8333, 0.224], ["Si", 0.0, 0.0, 0.224], ["Si", 0.1667, 0.3333, 0.224], ["Si", 0.3333, 0.6667, 0.224], ["Si", 0.3333, 0.1667, 0.224], ["Si", 0.5, 0.5, 0.224], ["Si", 0.6667, 0.8333, 0.224], ["Si", 0.5, 1.0, 0.224], ["Si", 0.6667, 0.3333, 0.224], ["Si", 0.8333, 0.6667, 0.224], ["Si", 0.8333, 0.1667, 0.224], ["C", 0.1667, 0.6667, 0.238], ["C", 0.3333, 0.0, 0.238], ["C", 0.1667, 0.1667, 0.238], ["C", 0.3333, 0.5, 0.238], ["C", 0.5, 0.8333, 0.238], ["C", 0.5, 0.3333, 0.238], ["C", 0.6667, 0.6667, 0.238], ["C", 0.8333, 0.0, 0.238], ["C", 0.6667, 0.1667, 0.238], ["C", 0.8333, 0.5, 0.238], ["C", 0.0, 0.8333, 0.238], ["C", 0.0, 0.3333, 0.238], ["H", 0.1667, 0.6667, 0.2618], ["H", 0.3333, 0.0, 0.2618], ["H", 0.1667, 0.1667, 0.2618], ["H", 0.3333, 0.5, 0.2618], ["H", 0.5, 0.8333, 0.2618], ["H", 0.5, 0.3333, 0.2618], ["H", 0.6667, 0.6667, 0.2618], ["H", 0.8333, 0.0, 0.2618], ["H", 0.6667, 0.1667, 0.2618], ["H", 0.8333, 0.5, 0.2618], ["H", 0.0, 0.8333, 0.2618], ["H", 0.0, 0.3333, 0.2618], ["O", 0.089, 0.6917, 0.703], ["O", 0.7037, 0.702, 0.8628], ["Ti", 0.9679, 0.6666, 0.7357], ["Ti", 0.3385, 0.4941, 0.6744], ["O", 0.0553, 0.2008, 0.8111], ["Ti", 0.8721, 0.8129, 0.8436], ["O", 0.2781, 0.522, 0.7505], ["O", 0.0219, 0.7241, 0.903], ["O", 0.7192, 0.2448, 0.6947], ["O", 0.9085, 0.9967, 0.8461], ["O", 0.9866, 0.2732, 0.6876], ["Ti", 0.6714, 0.679, 0.67], ["O", 0.2709, 0.3392, 0.6992], ["O", 0.8143, 0.1523, 0.643], ["O", 0.0402, 0.0616, 0.71], ["O", 0.0096, 0.4834, 0.964], ["O", 0.0195, 0.0481, 0.6476], ["O", 0.355, 0.171, 0.6468], ["O", 0.892, 0.3856, 0.9102], ["Ti", 0.124, 0.1015, 0.8368], ["O", 0.7828, 0.7878, 0.7002], ["O", 0.7991, 0.4773, 0.8507], ["O", 0.3151, 0.885, 0.9045], ["O", 0.3329, 0.0578, 0.7609], ["O", 0.5549, 0.2508, 0.8052], ["Ti", 0.8878, 0.92, 0.7286], ["O", 0.0751, 0.8835, 0.8507], ["Ti", 0.5055, 0.1745, 0.6699], ["Ti", 0.8078, 0.1688, 0.7602], ["Ti", 0.1701, 0.8004, 0.8767], ["O", 0.3563, 0.5296, 0.8666], ["O", 0.1959, 0.503, 0.8114], ["O", 0.8014, 0.6534, 0.6468], ["Ti", 0.4568, 0.0104, 0.7447], ["O", 0.4499, 0.09, 0.7066], ["O", 0.5043, 0.9572, 0.7836], ["O", 0.345, 0.6757, 0.9631], ["Ti", 0.1336, 0.1696, 0.9358], ["Ti", 0.092, 0.1903, 0.6794], ["O", 0.491, 0.4847, 0.9648], ["O", 0.0848, 0.6322, 0.7587], ["O", 0.5526, 0.4949, 0.8132], ["Ti", 0.6348, 0.333, 0.7215], ["O", 0.6631, 0.0191, 0.843], ["Ti", 0.6574, 0.6963, 0.9018], ["Ti", 0.4925, 0.822, 0.9434], ["O", 0.1726, 0.8121, 0.6458], ["O", 0.4951, 0.5211, 0.6456], ["Ti", 0.9882, 0.8214, 0.9354], ["O", 0.3271, 0.8205, 0.8427], ["Ti", 0.3291, 0.0201, 0.9333], ["O", 0.6481, 0.1825, 0.7478], ["O", 0.1244, 0.6053, 0.8658], ["O", 0.2304, 0.5707, 0.6939], ["Ti", 0.5066, 0.3546, 0.9392], ["Ti", 0.154, 0.658, 0.667], ["Ti", 0.4218, 0.4725, 0.738], ["O", 0.8015, 0.1882, 0.7992], ["Ti", 0.6138, 0.3863, 0.8338], ["O", 0.4822, 0.3172, 0.8621], ["Ti", 0.2264, 0.6445, 0.7327], ["O", 0.3773, 0.8211, 0.7322], ["O", 0.0137, 0.2051, 0.9162], ["O", 0.1659, 0.8545, 0.9623], ["O", 0.5041, 0.0261, 0.6461], ["O", 0.5736, 0.4995, 0.9084], ["O", 0.8643, 0.6884, 0.9634], ["O", 0.9266, 0.3004, 0.8556], ["O", 0.6437, 0.3439, 0.9633], ["O", 0.4749, 0.9818, 0.9615], ["O", 0.4671, 0.1816, 0.918], ["Ti", 0.8503, 0.2999, 0.6673], ["O", 0.0075, 0.0021, 0.9633], ["O", 0.6868, 0.3207, 0.6442], ["O", 0.9992, 0.4987, 0.6466], ["O", 0.7999, 0.7708, 0.8063], ["O", 0.8348, 0.8181, 0.9156], ["O", 0.1344, 0.3111, 0.9646], ["O", 0.7941, 0.9985, 0.7494], ["O", 0.8281, 0.1814, 0.9638], ["O", 0.2666, 0.1287, 0.8132], ["O", 0.6652, 0.8145, 0.6464], ["O", 0.5042, 0.3547, 0.7478], ["O", 0.3131, 0.6497, 0.645], ["Ti", 0.3677, 0.3742, 0.8812], ["Ti", 0.3944, 0.2196, 0.7823], ["O", 0.4979, 0.5851, 0.7002], ["O", 0.7987, 0.5049, 0.7297], ["O", 0.1986, 0.2257, 0.8661], ["O", 0.5611, 0.3608, 0.6891], ["Ti", 0.6032, 0.6667, 0.7985], ["Ti", 0.501, 0.9129, 0.8211], ["Ti", 0.8556, 0.1414, 0.8332], ["O", 0.1552, 0.0114, 0.9188], ["O", 0.2876, 0.3186, 0.7713], ["O", 0.5588, 0.6268, 0.7598], ["O", 0.955, 0.8197, 0.7494], ["Ti", 0.1458, 0.3579, 0.7827], ["O", 0.3323, 0.1738, 0.9644], ["O", 0.3127, 0.3169, 0.9198], ["O", 0.485, 0.7273, 0.8184], ["Ti", 0.963, 0.3222, 0.9404], ["Ti", 0.2906, 0.6181, 0.8416], ["Ti", 0.9303, 0.4534, 0.8729], ["O", 0.5352, 0.7696, 0.9085], ["O", 0.9979, 0.3081, 0.7563], ["O", 0.6455, 0.839, 0.964], ["O", 0.193, 0.3457, 0.6456]]}, "structure_after_r2scan": {"lattice_angstrom": [[9.228, 5.328, 0.0], [-9.228, 5.328, 0.0], [0.0, 0.0, 44.961]], "sites_fractional": [["Si", 0.0007, 0.4981, 0.6084], ["Si", 0.1662, 0.8307, 0.6093], ["Si", 0.0031, 0.0029, 0.6106], ["Si", 0.1682, 0.3333, 0.6093], ["Si", 0.3333, 0.6659, 0.6095], ["Si", 0.332, 0.1662, 0.6101], ["Si", 0.4991, 0.5001, 0.6086], ["Si", 0.6677, 0.8293, 0.611], ["Si", 0.4998, 0.0033, 0.6102], ["Si", 0.6661, 0.3309, 0.6086], ["Si", 0.8288, 0.6625, 0.6097], ["Si", 0.8329, 0.1669, 0.6092], ["C", 0.1669, 0.6653, 0.595], ["C", 0.3314, 0.9992, 0.5959], ["C", 0.168, 0.1677, 0.5955], ["C", 0.3329, 0.5002, 0.5953], ["C", 0.5014, 0.8345, 0.5976], ["C", 0.4991, 0.3326, 0.5956], ["C", 0.6656, 0.6652, 0.5948], ["C", 0.8331, 0.9985, 0.5969], ["C", 0.6666, 0.1652, 0.5949], ["C", 0.834, 0.4988, 0.5959], ["C", 0.9986, 0.8321, 0.597], ["C", 0.0012, 0.3326, 0.5953], ["Si", 0.1667, 0.6662, 0.5533], ["Si", 0.3328, 1.0, 0.5538], ["Si", 0.1672, 0.1669, 0.5536], ["Si", 0.3331, 0.5, 0.5534], ["Si", 0.5005, 0.8337, 0.5543], ["Si", 0.4994, 0.3331, 0.5536], ["Si", 0.6665, 0.6666, 0.5534], ["Si", 0.833, 0.9993, 0.5542], ["Si", 0.6665, 0.166, 0.5534], ["Si", 0.8335, 0.4998, 0.5536], ["Si", 0.9996, 0.8332, 0.5542], ["Si", 0.0003, 0.3332, 0.5534], ["C", 0.1667, 0.5, 0.5396], ["C", 0.3333, 0.8333, 0.5396], ["C", 0.1667, 1.0, 0.5396], ["C", 0.3333, 0.3333, 0.5396], ["C", 0.5, 0.6667, 0.5396], ["C", 0.5, 0.1667, 0.5396], ["C", 0.6667, 0.5, 0.5396], ["C", 0.8333, 0.8333, 0.5396], ["C", 0.6667, 1.0, 0.5396], ["C", 0.8333, 0.3333, 0.5396], ["C", 0.0, 0.6667, 0.5396], ["C", 0.0, 0.1667, 0.5396], ["Si", 0.1667, 0.5, 0.4975], ["Si", 0.3333, 0.8333, 0.4975], ["Si", 0.1667, 1.0, 0.4975], ["Si", 0.3333, 0.3333, 0.4975], ["Si", 0.5, 0.6667, 0.4975], ["Si", 0.5, 0.1667, 0.4975], ["Si", 0.6667, 0.5, 0.4975], ["Si", 0.8333, 0.8333, 0.4975], ["Si", 0.6667, 1.0, 0.4975], ["Si", 0.8333, 0.3333, 0.4975], ["Si", 0.0, 0.6667, 0.4975], ["Si", 0.0, 0.1667, 0.4975], ["C", 0.1667, 0.6667, 0.4835], ["C", 0.3333, 0.0, 0.4835], ["C", 0.1667, 0.1667, 0.4835], ["C", 0.3333, 0.5, 0.4835], ["C", 0.5, 0.8333, 0.4835], ["C", 0.5, 0.3333, 0.4835], ["C", 0.6667, 0.6667, 0.4835], ["C", 0.8333, 0.0, 0.4835], ["C", 0.6667, 0.1667, 0.4835], ["C", 0.8333, 0.5, 0.4835], ["C", 0.0, 0.8333, 0.4835], ["C", 0.0, 0.3333, 0.4835], ["Si", 0.1667, 0.6667, 0.4415], ["Si", 0.3333, 0.0, 0.4415], ["Si", 0.1667, 0.1667, 0.4415], ["Si", 0.3333, 0.5, 0.4415], ["Si", 0.5, 0.8333, 0.4415], ["Si", 0.5, 0.3333, 0.4415], ["Si", 0.6667, 0.6667, 0.4415], ["Si", 0.8333, 0.0, 0.4415], ["Si", 0.6667, 0.1667, 0.4415], ["Si", 0.8333, 0.5, 0.4415], ["Si", 0.0, 0.8333, 0.4415], ["Si", 0.0, 0.3333, 0.4415], ["C", 1.0, 0.5, 0.4276], ["C", 0.1667, 0.8333, 0.4276], ["C", 0.0, 0.0, 0.4276], ["C", 0.1667, 0.3333, 0.4276], ["C", 0.3333, 0.6667, 0.4276], ["C", 0.3333, 0.1667, 0.4276], ["C", 0.5, 0.5, 0.4276], ["C", 0.6667, 0.8333, 0.4276], ["C", 0.5, 1.0, 0.4276], ["C", 0.6667, 0.3333, 0.4276], ["C", 0.8333, 0.6667, 0.4276], ["C", 0.8333, 0.1667, 0.4276], ["Si", 1.0, 0.5, 0.3855], ["Si", 0.1667, 0.8333, 0.3855], ["Si", 0.0, 0.0, 0.3855], ["Si", 0.1667, 0.3333, 0.3855], ["Si", 0.3333, 0.6667, 0.3855], ["Si", 0.3333, 0.1667, 0.3855], ["Si", 0.5, 0.5, 0.3855], ["Si", 0.6667, 0.8333, 0.3855], ["Si", 0.5, 1.0, 0.3855], ["Si", 0.6667, 0.3333, 0.3855], ["Si", 0.8333, 0.6667, 0.3855], ["Si", 0.8333, 0.1667, 0.3855], ["C", 0.1667, 0.6667, 0.3715], ["C", 0.3333, 0.0, 0.3715], ["C", 0.1667, 0.1667, 0.3715], ["C", 0.3333, 0.5, 0.3715], ["C", 0.5, 0.8333, 0.3715], ["C", 0.5, 0.3333, 0.3715], ["C", 0.6667, 0.6667, 0.3715], ["C", 0.8333, 0.0, 0.3715], ["C", 0.6667, 0.1667, 0.3715], ["C", 0.8333, 0.5, 0.3715], ["C", 0.0, 0.8333, 0.3715], ["C", 0.0, 0.3333, 0.3715], ["H", 0.1667, 0.6667, 0.3477], ["H", 0.3333, 0.0, 0.3477], ["H", 0.1667, 0.1667, 0.3477], ["H", 0.3333, 0.5, 0.3477], ["H", 0.5, 0.8333, 0.3477], ["H", 0.5, 0.3333, 0.3477], ["H", 0.6667, 0.6667, 0.3477], ["H", 0.8333, 0.0, 0.3477], ["H", 0.6667, 0.1667, 0.3477], ["H", 0.8333, 0.5, 0.3477], ["H", 0.0, 0.8333, 0.3477], ["H", 0.0, 0.3333, 0.3477], ["Si", 0.0009, 0.4969, 0.9992], ["Si", 0.1662, 0.8358, 0.9995], ["Si", 0.0009, 0.9994, 0.9998], ["Si", 0.1622, 0.33, 0.0006], ["Si", 0.3329, 0.6661, 0.9998], ["Si", 0.3336, 0.1684, 0.0011], ["Si", 0.4981, 0.4976, 0.0004], ["Si", 0.6637, 0.8339, 0.0002], ["Si", 0.496, 0.998, 0.9995], ["Si", 0.6642, 0.3356, 0.9997], ["Si", 0.8378, 0.6689, 0.9999], ["Si", 0.8314, 0.1678, 0.9998], ["C", 0.1661, 0.6672, 0.0126], ["C", 0.3329, 0.0006, 0.0139], ["C", 0.1659, 0.1662, 0.0142], ["C", 0.3307, 0.4988, 0.0133], ["C", 0.4978, 0.8333, 0.0143], ["C", 0.4992, 0.3333, 0.0151], ["C", 0.6672, 0.6673, 0.0128], ["C", 0.8328, 0.0003, 0.0129], ["C", 0.6636, 0.1661, 0.0127], ["C", 0.8343, 0.4998, 0.0131], ["C", 0.0009, 0.8347, 0.0146], ["C", 0.998, 0.3315, 0.0148], ["Si", 0.1664, 0.6667, 0.0554], ["Si", 0.3333, 0.9999, 0.0559], ["Si", 0.1664, 0.1664, 0.0561], ["Si", 0.3325, 0.4996, 0.0557], ["Si", 0.4993, 0.8334, 0.0561], ["Si", 0.4999, 0.3332, 0.0564], ["Si", 0.667, 0.6668, 0.0555], ["Si", 0.8334, 0.0001, 0.0556], ["Si", 0.6658, 0.1664, 0.0555], ["Si", 0.8336, 0.4998, 0.0555], ["Si", 0.0004, 0.8337, 0.0561], ["Si", 0.9995, 0.3329, 0.0562], ["C", 0.1667, 0.5, 0.0699], ["C", 0.3333, 0.8333, 0.0699], ["C", 0.1667, 1.0, 0.0699], ["C", 0.3333, 0.3333, 0.0699], ["C", 0.5, 0.6667, 0.0699], ["C", 0.5, 0.1667, 0.0699], ["C", 0.6667, 0.5, 0.0699], ["C", 0.8333, 0.8333, 0.0699], ["C", 0.6667, 1.0, 0.0699], ["C", 0.8333, 0.3333, 0.0699], ["C", 0.0, 0.6667, 0.0699], ["C", 0.0, 0.1667, 0.0699], ["Si", 0.1667, 0.5, 0.112], ["Si", 0.3333, 0.8333, 0.112], ["Si", 0.1667, 1.0, 0.112], ["Si", 0.3333, 0.3333, 0.112], ["Si", 0.5, 0.6667, 0.112], ["Si", 0.5, 0.1667, 0.112], ["Si", 0.6667, 0.5, 0.112], ["Si", 0.8333, 0.8333, 0.112], ["Si", 0.6667, 1.0, 0.112], ["Si", 0.8333, 0.3333, 0.112], ["Si", 0.0, 0.6667, 0.112], ["Si", 0.0, 0.1667, 0.112], ["C", 0.1667, 0.6667, 0.126], ["C", 0.3333, 0.0, 0.126], ["C", 0.1667, 0.1667, 0.126], ["C", 0.3333, 0.5, 0.126], ["C", 0.5, 0.8333, 0.126], ["C", 0.5, 0.3333, 0.126], ["C", 0.6667, 0.6667, 0.126], ["C", 0.8333, 0.0, 0.126], ["C", 0.6667, 0.1667, 0.126], ["C", 0.8333, 0.5, 0.126], ["C", 0.0, 0.8333, 0.126], ["C", 0.0, 0.3333, 0.126], ["Si", 0.1667, 0.6667, 0.168], ["Si", 0.3333, 0.0, 0.168], ["Si", 0.1667, 0.1667, 0.168], ["Si", 0.3333, 0.5, 0.168], ["Si", 0.5, 0.8333, 0.168], ["Si", 0.5, 0.3333, 0.168], ["Si", 0.6667, 0.6667, 0.168], ["Si", 0.8333, 0.0, 0.168], ["Si", 0.6667, 0.1667, 0.168], ["Si", 0.8333, 0.5, 0.168], ["Si", 0.0, 0.8333, 0.168], ["Si", 0.0, 0.3333, 0.168], ["C", 1.0, 0.5, 0.1819], ["C", 0.1667, 0.8333, 0.1819], ["C", 0.0, 0.0, 0.1819], ["C", 0.1667, 0.3333, 0.1819], ["C", 0.3333, 0.6667, 0.1819], ["C", 0.3333, 0.1667, 0.1819], ["C", 0.5, 0.5, 0.1819], ["C", 0.6667, 0.8333, 0.1819], ["C", 0.5, 1.0, 0.1819], ["C", 0.6667, 0.3333, 0.1819], ["C", 0.8333, 0.6667, 0.1819], ["C", 0.8333, 0.1667, 0.1819], ["Si", 1.0, 0.5, 0.224], ["Si", 0.1667, 0.8333, 0.224], ["Si", 0.0, 0.0, 0.224], ["Si", 0.1667, 0.3333, 0.224], ["Si", 0.3333, 0.6667, 0.224], ["Si", 0.3333, 0.1667, 0.224], ["Si", 0.5, 0.5, 0.224], ["Si", 0.6667, 0.8333, 0.224], ["Si", 0.5, 1.0, 0.224], ["Si", 0.6667, 0.3333, 0.224], ["Si", 0.8333, 0.6667, 0.224], ["Si", 0.8333, 0.1667, 0.224], ["C", 0.1667, 0.6667, 0.238], ["C", 0.3333, 0.0, 0.238], ["C", 0.1667, 0.1667, 0.238], ["C", 0.3333, 0.5, 0.238], ["C", 0.5, 0.8333, 0.238], ["C", 0.5, 0.3333, 0.238], ["C", 0.6667, 0.6667, 0.238], ["C", 0.8333, 0.0, 0.238], ["C", 0.6667, 0.1667, 0.238], ["C", 0.8333, 0.5, 0.238], ["C", 0.0, 0.8333, 0.238], ["C", 0.0, 0.3333, 0.238], ["H", 0.1667, 0.6667, 0.2618], ["H", 0.3333, 0.0, 0.2618], ["H", 0.1667, 0.1667, 0.2618], ["H", 0.3333, 0.5, 0.2618], ["H", 0.5, 0.8333, 0.2618], ["H", 0.5, 0.3333, 0.2618], ["H", 0.6667, 0.6667, 0.2618], ["H", 0.8333, 0.0, 0.2618], ["H", 0.6667, 0.1667, 0.2618], ["H", 0.8333, 0.5, 0.2618], ["H", 0.0, 0.8333, 0.2618], ["H", 0.0, 0.3333, 0.2618], ["O", 0.1055, 0.686, 0.7042], ["O", 0.7282, 0.7048, 0.862], ["Ti", 0.0019, 0.6545, 0.7397], ["Ti", 0.3428, 0.4812, 0.6745], ["O", 0.1017, 0.2174, 0.8083], ["Ti", 0.8982, 0.8, 0.8429], ["O", 0.3188, 0.5191, 0.7472], ["O", 0.0355, 0.7155, 0.9074], ["O", 0.8414, 0.3298, 0.6975], ["O", 0.9435, 0.9923, 0.8416], ["O", 0.0093, 0.1948, 0.6929], ["Ti", 0.6773, 0.6662, 0.6701], ["O", 0.307, 0.3258, 0.6964], ["O", 0.8428, 0.1856, 0.6451], ["O", 0.1128, 0.0171, 0.7035], ["O", 0.009, 0.4772, 0.9634], ["O", 0.0244, 0.0241, 0.6463], ["O", 0.3357, 0.1702, 0.6476], ["O", 0.915, 0.3771, 0.9061], ["Ti", 0.1552, 0.115, 0.8324], ["O", 0.8063, 0.7643, 0.6993], ["O", 0.8246, 0.477, 0.8493], ["O", 0.3322, 0.8744, 0.9077], ["O", 0.3713, 0.0556, 0.7562], ["O", 0.5823, 0.2375, 0.8049], ["Ti", 0.9405, 0.9049, 0.7226], ["O", 0.0884, 0.8505, 0.8532], ["Ti", 0.5055, 0.1822, 0.6665], ["Ti", 0.8539, 0.1532, 0.7546], ["Ti", 0.1759, 0.782, 0.8814], ["O", 0.3937, 0.5348, 0.8658], ["O", 0.2397, 0.5125, 0.8093], ["O", 0.8037, 0.6447, 0.6457], ["Ti", 0.4942, 0.0029, 0.7413], ["O", 0.5247, 0.1338, 0.7044], ["O", 0.5132, 0.9355, 0.7792], ["O", 0.3478, 0.6748, 0.9628], ["Ti", 0.1469, 0.1683, 0.9355], ["Ti", 0.1385, 0.1505, 0.6764], ["O", 0.4936, 0.4823, 0.9646], ["O", 0.1435, 0.6378, 0.7589], ["O", 0.5698, 0.4798, 0.8118], ["Ti", 0.6846, 0.3384, 0.7195], ["O", 0.6844, 0.0192, 0.8435], ["Ti", 0.6695, 0.6955, 0.9007], ["Ti", 0.4923, 0.8189, 0.9421], ["O", 0.1675, 0.8084, 0.6457], ["O", 0.4933, 0.5094, 0.6453], ["Ti", 0.9949, 0.8215, 0.9376], ["O", 0.3697, 0.8162, 0.8396], ["Ti", 0.3398, 0.0178, 0.9342], ["O", 0.6913, 0.1604, 0.7446], ["O", 0.151, 0.6013, 0.8659], ["O", 0.1982, 0.5213, 0.6926], ["Ti", 0.5149, 0.3551, 0.9396], ["Ti", 0.1607, 0.66, 0.6666], ["Ti", 0.4615, 0.4565, 0.7349], ["O", 0.8137, 0.0963, 0.7929], ["Ti", 0.638, 0.3775, 0.8326], ["O", 0.5107, 0.3148, 0.8618], ["Ti", 0.2605, 0.6379, 0.7297], ["O", 0.4057, 0.821, 0.7234], ["O", 0.0232, 0.1973, 0.9159], ["O", 0.1692, 0.8533, 0.963], ["O", 0.4954, 0.0274, 0.6462], ["O", 0.5877, 0.4984, 0.9083], ["O", 0.867, 0.6868, 0.964], ["O", 0.9473, 0.297, 0.8476], ["O", 0.6495, 0.3436, 0.9636], ["O", 0.4775, 0.9803, 0.9621], ["O", 0.4748, 0.1789, 0.9184], ["Ti", 0.9588, 0.313, 0.6734], ["O", 0.0137, 0.9994, 0.9632], ["O", 0.6558, 0.318, 0.6445], ["O", 0.014, 0.4994, 0.6461], ["O", 0.8315, 0.7479, 0.8054], ["O", 0.8438, 0.8146, 0.9157], ["O", 0.14, 0.3098, 0.964], ["O", 0.8566, 0.9977, 0.7404], ["O", 0.8328, 0.1788, 0.9631], ["O", 0.2905, 0.1138, 0.8103], ["O", 0.6692, 0.8059, 0.6474], ["O", 0.544, 0.3442, 0.7482], ["O", 0.3204, 0.655, 0.6465], ["Ti", 0.3943, 0.3733, 0.8802], ["Ti", 0.4273, 0.2103, 0.7799], ["O", 0.5019, 0.5908, 0.6989], ["O", 0.8331, 0.4945, 0.7413], ["O", 0.2271, 0.2293, 0.8636], ["O", 0.6118, 0.406, 0.6937], ["Ti", 0.6369, 0.6536, 0.7959], ["Ti", 0.5345, 0.904, 0.8172], ["Ti", 0.8682, 0.1177, 0.8309], ["O", 0.1656, 0.008, 0.9189], ["O", 0.3241, 0.3139, 0.7678], ["O", 0.596, 0.6126, 0.7573], ["O", 0.9872, 0.8115, 0.7497], ["Ti", 0.192, 0.3707, 0.7799], ["O", 0.3367, 0.173, 0.9643], ["O", 0.324, 0.3155, 0.9183], ["O", 0.5298, 0.7271, 0.8157], ["Ti", 0.9718, 0.3173, 0.9401], ["Ti", 0.3234, 0.6201, 0.8409], ["Ti", 0.9547, 0.4415, 0.8689], ["O", 0.5455, 0.7651, 0.9082], ["O", 0.0311, 0.3164, 0.7578], ["O", 0.6447, 0.8402, 0.9638], ["O", 0.176, 0.3377, 0.6463]]}, "definitions": "The barrier for holes is the channel's valence edge less the insulator's, and that for electrons is the insulator's conduction edge less the channel's. By our own rule, the glass's valence edge passes over one filled level for every 20 anions, which in oxides usually puts it 0.2 to 0.7 eV under the highest, and with nitrogen can put it further. Its conduction edge passes over up to as many empty levels that are spread over fewer than ten atoms.", "notes_on_the_results": {"known_limit": "Against 12 measured cases on GaN and SiC, ten of this method's conduction edges were within about 0.8 eV, as often high as low. MgO's was about 3 eV too low, and that of an oxide of Al and Ti 1.5 eV too high. So a change in the barrier for electrons between insulators was no better than predicting none. "}, "run_times": ["r²SCAN and HSE06 on the channel's crystal (8 atoms): 8 s on 16 vCPUs (Intel Xeon).", "melt, quench and vibrations of the glass with PET-MAD, 6 runs (105 atoms): 1,273 to 3,228 s each on 4 vCPUs (AMD EPYC, Intel Xeon).", "r²SCAN relaxation of the glass in the DFT code, 6 runs (105 atoms): 143 to 1,404 s each on 16 vCPUs (AMD EPYC, Intel Xeon).", "levels of the glass in the DFT code, once with HSE06 and twice with dielectric-dependent PBE0, 6 runs (105 atoms): 282 to 732 s each on 16 vCPUs (AMD EPYC).", "melt and quench of the insulator on the channel with PET-MAD, 10 runs (276 atoms): 699 to 2,722 s each on 16 vCPUs (AMD EPYC, Intel Xeon).", "r²SCAN relaxation of the stack in the DFT code, 10 runs (372 atoms): 175 to 403 s each on 16 vCPUs (AMD EPYC, Intel Xeon)."]}